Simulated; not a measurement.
{"formula": "Er", "space_group": "P6_3/mmc", "property": "dilute substitutional solute", "of": {"solute": "Si"}, "method": {"name": "r²SCAN supercell, relaxed in a fixed cell and corrected for its strain", "program": "our DFT code", "known_error": "In pure non-magnetic metals, plain r²SCAN missed 22 measured heats of solution by 0.13 eV on average and up to 0.5, 32 changes of volume by 0.6 Å³ and up to 3.8, with transition metals' the worst, and 18 bindings with a vacancy by 0.07 eV and up to 0.2, and all three heats at saturation were 0.3 to 0.7 eV too high; no magnet was checked in this functional."}, "notes": ["One atom of Si took the place of one of Er in a ferromagnetic supercell of 48 atoms that repeats every 11.4 Å, and the atoms were relaxed in the fixed cell.", "The remaining notes are on the crystal's structure and ground state.", "Er is calculated as trivalent, with its 4f electrons held in the core, so their moment and levels are left out. Its PAW file is pslibrary's, regenerated with an added f projector that was set by agreement with VASP.", "r²SCAN can give a metal moments that are too large, or that the real one lacks, and can choose the wrong order."], "values": {"replaces": "Er", "heat_of_solution_from_its_element_eV": -0.21, "heat_of_solution_at_saturation_eV": 1.87, "change_of_volume_Å3_per_solute_atom": -29.9}, "structure": {"cell": {"a": 3.553, "c": 5.693}, "sites": [["Er", "2c", "1/3", "2/3", 0.25]], "relaxed_in": "r²SCAN", "starting_structure": "a measured one from the Crystallography Open Database"}, "ground_state": {"method": "r²SCAN", "program": "our DFT code", "energy_above_hull_meV_per_atom": 0, "magnetic_order_without_4f_moments": "ferromagnetic"}, "notes_on_the_results": {"notes": ["Its heat of solution is −0.21 eV, counted from Si (space group Fd-3m), so dissolving it gives off heat. At saturation the heat is 1.87 eV, with a chemical potential, counted from the element at 0 K, of −2.08 eV for Si, in equilibrium with solid Er₅Si₃ from the Materials Project. The higher the heat at saturation, the less dissolves.", "Relaxing moves the nearest atoms: 12 Er by 0.05 to 0.18 Å inwards. The Si stays on the site, and as nearest neighbours has 12 Er at 3.34 to 3.49 Å. By the cell's stress and the host's bulk modulus, each atom of Si would shrink the crystal by 29.9 Å³, or 96% of a mean atom's volume. For the fixed cell's strain, 0.05 eV has been taken off its energy there. For a large misfit, larger cells changed the heats by up to 0.2 eV in our three tests, and may change them by more. The Si has next to no moment. It changes the crystal's net moment by −3.83 μB.", "No site between the atoms was calculated. The cell was relaxed again after the Si had been pushed 0.3 Å off its place, so that no symmetry could hold it. That gained no more than 0.02 eV. A lower form may still have been missed. Zero-point motion and the entropy of vibrations are left out. The 4f electrons of Er are held in the core, so their moments are left out, and their number can't change."]}, "run_times": {"this_property": ["Choice of a supercell: 4 s on 16 vCPUs (AMD EPYC).", "Our DFT code, r²SCAN single point, 3 runs (2 atoms, 3,000 k-points, spin-polarised): 26 to 28 s each on 4 vCPUs (Intel Xeon), summing to 81 s.", "Our DFT code, r²SCAN single point (48 atoms, 5×5×5 k-mesh, spin-polarised): 11 min on 16 vCPUs (Intel Xeon).", "Our DFT code, r²SCAN relaxation in a fixed cell, 3 runs (48 atoms, 3×3×3 k-mesh, spin-polarised): from 3.1 min (5 steps) to 9.2 min (6 steps) on 16 vCPUs (Intel Xeon), summing to 16 min.", "Together these used 7.3 vCPU-hours.", "Its runs, timed or not, include those on the perfect crystal, but not any shared ones behind its elements' energies and its competing phases."]}}